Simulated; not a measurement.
{"property": "core-level binding energies and their shifts (XPS)", "surface": "bare Rh(111)", "species": "HCl (hydrogen chloride), adsorbed whole. Its Cl is bonded to 1 Rh of the surface.", "structure_from": "r²SCAN+rVV10 in our DFT code relaxed it, after a search with a learned potential. It's the lowest structure found in which the adsorbate stays whole, but the search also met a lower product of a reaction. In that functional it lies at -0.44 eV from the clean slab and the free adsorbate.", "series": ["Core levels after adsorption of the hydrides of Si, P, S and Cl on bare Rh(111), changing the element", "Core levels after adsorption of the hydrogen halides on bare Rh(111), changing the halogen", "Core levels after adsorption of chlorinating gases on bare Rh(111), changing the gas", "Core levels after adsorption of HCl on the close-packed faces of bare metals, changing the metal"], "slab": "The slab was cut from the bulk crystal, with 4 atomic layers. The lowest 2 are held at the bulk's places. Here its cell has 64 Rh, Cl and H in all, on 0.99 nm², which makes 1.01 of the added species per nm².", "definition": "A binding energy is the energy that takes one electron out of that atom's core shell, with the other electrons relaxed and the nuclei held, as in the main line of an X-ray photoelectron spectrum (XPS). It counts from the Fermi level. For a shift from a gas, the clean face's work function is added. A shift is this line less the other, so that a positive one is a higher binding energy. Its initial-state part is the change in the depth of the shell's Kohn–Sham level without a hole, and its final-state part is the rest, which is negative where the hole is better screened. Satellites, multiplets and vibrations are left out.", "method": "Plane-wave PAW DFT in VASP 6.6.1, in r²SCAN, RPBE and PBEsol, all on that one structure, with a cutoff of 450 eV, real-space projectors, Gaussian smearing of 0.15 eV, a Γ-centred 3×3 mesh, and the Coulomb kernel cut off across the vacuum. The PAW files are Rh, Cl_GW and H. Each energy is the difference of two self-consistent total energies, with and without the hole (ΔSCF). The hole is spherical and has no spin, and the rest of the core is frozen. The runs have no spin. The electron goes to the Fermi level. Our own classical correction, for a charge and its mirror image with the calculated dipole, takes out the repulsion of the hole's periodic images. Charges are Bader's, from critic2, and count the hole's own. They're only a rough guide to a shift, since a hole makes its atom's basin swell, and the border between two atoms of one element moves easily. So a species' gain of Bader electrons overstates what the hole draws from the slab, most of all where its atom is bonded to the surface. A bond here is a distance within about 0.4 Å of the sum of two covalent radii.", "scale": "The calculation gives only differences, so each functional is made to match one measured line of each element, which no shift depends on: Cl 2p3/2 at 207.39 eV in HCl gas (as given by Beach, 1985); Rh 3d5/2 at 307.2 eV from the Fermi level in rhodium (as given by the X-Ray Data Booklet).", "known_errors": "Our lab check was on faces of metals, clean and with atoms or small molecules. r²SCAN missed 19 measured shifts of the substrate's own top atoms by 0.07 eV on average, or 20% of their mean size (RPBE by 0.06 eV and PBEsol by 0.06 eV), and by 0.1 at most, and had the right sign in 15 of the 15 of 0.2 eV or more. It missed 34 binding energies by 0.20 eV on average, or 0.05% (RPBE by 0.26 eV and PBEsol by 0.27 eV), and by 0.7 at most. In a change of those from one species or surface to another it missed by 0.29 eV, or 23% of the changes' mean size. That met our own marks. On the molecules by which we chose the PAW files, r²SCAN's shifts differed on average from those of all-electron PySCF, whose whole core relaxes, by 0.09 eV for Cl (3%; 7 molecules; 0.03 eV in the final-state part alone). No all-electron calculation has tested the frozen core of Rh. In tests on Al, Cu or Ru, a line moved by 0.02 eV on average and 0.07 at most with the holes twice as far apart, at the same coverage (6 holes, in PBEsol); by 0.01 eV on average and 0.02 at most with a finer k-mesh (6 holes, in PBEsol); by 0.04 eV on average and 0.14 at most with a cutoff of 600 eV and exact projectors (6 holes, in r²SCAN). At the top of a tall species the holes' distance moved one by 0.11 eV. No thicker slab of a metal was tested. No shift of a surface species from a free molecule was checked against measurements, and such a one also has the error of the face's vacuum level. The lines are for this coverage, and include the field of the species in the other cells. In three PBEsol tests outside metals, a quarter of the coverage moved a line by 0.14 to 0.37 eV, or 14 to 27% of the species' change to the vacuum level. A line also depends on its structure: bonds 0.02 Å shorter moved one molecule's Hf 4f by 0.22 eV.", "substrate": {"about": "Its own lines are of a hole in a supercell of 64 atoms of the bulk crystal, at the slab's calculated lattice. The scales' crystals have lattices of their own, so even a pure metal's line can differ a little from the one that sets its scale.", "binding_energy_eV": {"Rh 3d5/2": {"r²SCAN": 307.22, "RPBE": 307.22, "PBEsol": 307.22}}, "clean_face's_work_function_eV": {"r²SCAN": 5.14, "RPBE": 4.97, "PBEsol": 5.29}, "work_function_with_the_species_in_r²SCAN_eV": 4.7}, "lines": [{"line": "Cl 2p3/2", "atom": "Cl1", "which_is": "Cl in HCl, bonded to H, and to Rh of the surface", "atoms_like_it_with_itself": 1, "bond_lengths_ang": {"H": [1.29], "surface Rh": [2.52]}, "height_over_the_clean_face's_outermost_heavy_atom_ang": 2.6, "binding_energy_eV": {"r²SCAN": 200.38, "RPBE": 200.32, "PBEsol": 200.23}, "shifts": [{"from": "free HCl's Cl bonded to H", "eV": {"r²SCAN": -1.87, "RPBE": -2.1, "PBEsol": -1.87}, "initial-state_part_in_r²SCAN_eV": 1.79, "final-state_part_in_r²SCAN_eV": -3.66}], "in_r²SCAN": {"bader_charge_without_and_with_the_hole_e": [-0.3, 0.09], "species'_gain_of_bader_electrons_with_the_hole": 0.59, "correction_for_the_hole's_images_already_included_eV": -0.02}}, {"line": "Rh 3d5/2", "atom": "Rh2", "which_is": "surface Rh bonded to 9 Rh, and to Cl of the species", "atoms_like_it_with_itself": 1, "bond_lengths_ang": {"Rh": "2.69 to 2.70", "species Cl": [2.52]}, "height_over_the_clean_face's_outermost_heavy_atom_ang": 0.1, "binding_energy_eV": {"r²SCAN": 306.91, "RPBE": 306.89, "PBEsol": 306.91}, "shifts": [{"from": "the substrate's own line", "eV": {"r²SCAN": -0.31, "RPBE": -0.33, "PBEsol": -0.31}, "initial-state_part_in_r²SCAN_eV": -0.38, "final-state_part_in_r²SCAN_eV": 0.07}], "in_r²SCAN": {"bader_charge_without_and_with_the_hole_e": [0.03, -0.08], "correction_for_the_hole's_images_already_included_eV": 0.0}}], "agreement_of_the_functionals": {"shifts_whose_sign_they_agree_on": 2, "shifts_whose_sign_they_disagree_on": 0, "their_mean_span": "0.13 eV, or 11% of the shifts' mean size"}, "clean_face's_top_atoms'_binding_energies_in_r²SCAN_eV": ["Rh bonded to 9 Rh, 0.0 Å deep: 306.79", "Rh bonded to 12 Rh, 2.2 Å deep: 307.41"], "structure": {"about": "In Å, with z along the outward normal. The atoms with lines are numbered, and the rest of the species and the slab's nearest atoms follow.", "cell_ang": [[10.714, 0.0, 0.0], [-5.357, 9.279, 0.0], [0.0, 0.0, 20.0]], "atoms": ["Cl1 0.00 0.00 0.00", "Rh2 -0.05 -0.05 -2.52", "H 1.14 0.60 0.06", "Rh -0.04 -1.59 -4.73", "Rh -1.38 0.72 -4.73", "Rh -1.40 -2.38 -2.60", "Rh 1.29 0.72 -4.73", "Rh 1.30 -2.38 -2.60", "Rh -1.39 2.29 -2.60", "Rh 2.65 -0.05 -2.60", "Rh 1.30 2.28 -2.60", "Rh -2.75 -0.05 -2.60"]}, "run_times": ["the ground state of a slab in VASP, in PBEsol and then RPBE and then r²SCAN (66 atoms): 1,556 s on 16 vCPUs (Intel Xeon).", "a core hole of a slab in VASP, in PBEsol and then RPBE and then r²SCAN, 2 runs (66 atoms): 2,132 to 2,621 s each on 16 vCPUs (AMD EPYC)."]}